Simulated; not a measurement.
{"formula": "Cs2HgSeBr6", "space_group": "I4/mmm", "property": "spin–orbit splittings at the band edges", "method": {"name": "r²SCAN with spin–orbit coupling", "program": "dft", "known_error": "In our tests on 11 semiconductors with no atom heavier than tellurium, r²SCAN's split-off energies were typically 5% under the measured ones (in Carrier and Wei, arXiv:cond-mat/0403409), while its gaps are usually too narrow, and its spin splittings have had only one test against measurement (Sakano et al., arXiv:1205.3005)."}, "notes": ["The bands, and so the gap, were made self-consistent with spin–orbit coupling, with no atom moved.", "The crystal has an inversion, which with time reversal keeps every level twofold, so no band's spins are split.", "Coordinates of k are in the reciprocal axes of the conventional cell.", "The remaining notes are on the crystal's structure and ground state.", "The gap of a halide in r²SCAN+rVV10 is typically 25 to 35% too narrow, by our tests."], "values": {"r²SCAN_gap_without_the_coupling_eV": 1.23, "r²SCAN_gap_with_the_coupling_eV": 1.24, "valence_top_at": "near k = (0.12, 0.04, 1)", "conduction_bottom_at": "near k = (0.5, 0, 0)", "valence_spin_splitting_meV": 0, "valence_spin_splitting_coefficient_α_eV_Å": 0, "conduction_spin_splitting_meV": 0, "conduction_spin_splitting_coefficient_α_eV_Å": 0}, "structure": {"cell": {"a": 7.908, "c": 11.422}, "sites": [["Cs", "4d", 0, 0.5, 0.25], ["Hg", "2a", 0, 0, 0], ["Se", "2b", 0, 0, 0.5], ["Br", "4e", 0, 0, 0.2186], ["Br", "8h", 0.269, 0.269, 0]], "relaxed_in": "r²SCAN+rVV10", "starting_structure": "a calculated one from the Alexandria database"}, "ground_state": {"method": "r²SCAN+rVV10", "program": "dft", "energy_above_hull_meV_per_atom": 41, "magnetic_order": "none"}, "notes_on_the_results": {"notes": ["Without the coupling, neither edge is a threefold level that lies clear of the other bands, so no split-off energy is given."]}, "run_times": {"this_property": ["r²SCAN single point, 2 runs (10 atoms): 7 s (3×3×3 k-mesh) and 12 s (5×5×5 k-mesh) on 4 vCPUs (Intel Xeon).", "r²SCAN single point with band energies, 3 runs (10 atoms, 3×3×3 k-mesh): from 10 s (bands at 12 k-points) to 18 s (bands at 37 k-points) on 4 vCPUs (Intel Xeon), summing to 43 s.", "r²SCAN+SOC single point with band energies (10 atoms, 3×3×3 k-mesh, with a search for the band edges over many further k-points): 7 s on 16 vCPUs (Intel Xeon).", "Together these used 6.0 vCPU-minutes."]}}